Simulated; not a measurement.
{"formula": "PbTcO4Cl", "space_group": "C2/m", "property": "relaxed structure and formation energy", "method": {"name": "r²SCAN+rVV10", "program": "dft"}, "notes": ["A learned potential took the relaxation's first steps, and DFT finished it. No distortion of lower symmetry was looked for, except any that an order of spins or orbitals brings, so the crystal may be unstable against one.", "The values with spin–orbit coupling rest on a further run, with no atom moved. All the others leave it out. In our tests on four compounds of Pb, formation energies lay 0.12 eV per atom below measured enthalpies on average without the coupling, and 0.03 below with it.", "The hull is built from a list of measured and predicted phases of these elements, in the same method. Most of those were relaxed by a learned potential and then loosely by DFT, which in a few left the potential's cell as it was.", "In our tests the cohesive energies of 22 transition metals missed by 0.4 eV per atom on average, and a compound carries its elements' errors in proportion.", "Without spin–orbit coupling, which lowers free atoms of Tl, Pb, Bi and Po, the cohesive energy is too high.", "The density takes Tc's mass number as 98.", "A label such as O1 counts that element's sites, in the structure's order.", "The formation energy is relative to fcc Pb, hcp Tc, O₂ molecules and Cl₂ molecules.", "Technetium has no stable isotope, so this crystal is radioactive.", "The gap in r²SCAN+rVV10 is typically 20 to 30% too narrow, by our tests."], "values": {"formation_energy_eV_per_atom": -1.49, "energy_above_hull_meV_per_atom": 49, "cohesive_energy_eV_per_atom": 4.7, "band_gap_eV": 2.42, "gap_is_direct": false, "least_direct_gap_eV": 2.55, "density_g_per_cm3": 4.74, "volume_Å3_per_atom": 20.24, "magnetic_order": "none", "formation_energy_with_spin_orbit_eV_per_atom": -1.442, "band_gap_with_spin_orbit_eV": 2.41, "least_direct_gap_with_spin_orbit_eV": 2.53, "dimensions_of_bonding": 3, "is_polar": false, "nearest_neighbours_Å": {"Tc–O": 1.7, "Pb–O": 2.52, "Pb–Cl": 2.72}, "neighbours": {"Pb": "6 O at 2.52 to 2.96 Å and 2 Cl at 2.72 and 2.79 Å", "Tc": "4 O (2 at 1.70 and 2 at 1.73 Å) [TcO₄ tetrahedron]", "O1": "1 Tc at 1.70 Å and 1 Pb at 2.61 Å (Tc–O–Pb 163°)", "O2": "1 Tc at 1.70 Å and 1 Pb at 2.82 Å (Tc–O–Pb 160°)", "O3": "1 Tc at 1.73 Å and 2 Pb at 2.52 and 2.96 Å", "Cl": "2 Pb at 2.72 and 2.79 Å (98° apart)"}, "shortest_distances_of_other_pairs_Å": {"Pb–Tc": 3.65}, "lowest_mixture_of_other_formulas": [{"formula": "PbTc2O8", "space_group": "P31m", "share_of_atoms": 0.786, "formation_energy_eV_per_atom": -1.542, "structure_is_by_analogy": true}, {"formula": "PbCl2", "space_group": "Pnma", "share_of_atoms": 0.214, "formation_energy_eV_per_atom": -1.464, "structure_is_from": "the Materials Project"}], "energy_above_that_mixture_meV_per_atom": 35}, "structure": {"cell": {"a": 10.543, "b": 7.731, "c": 7.175, "beta": 104.33}, "sites": [["Pb", "4i", 0.2007, 0, 0.124], ["Tc", "4i", 0.364, 0, 0.7303], ["O", "4i", 0.272, 0, 0.4986], ["O", "4i", 0.4748, 0, 0.2679], ["O", "8j", 0.171, 0.322, 0.1454], ["Cl", "4i", 0.0268, 0, 0.7614]], "relaxed_in": "r²SCAN+rVV10", "before_relaxation": {"source": "a calculated one from the Alexandria database", "space_group": "C2/m", "cell": {"a": 11.106, "b": 7.926, "c": 7.447, "beta": 106.56}, "sites": [["Pb", "4i", 0.1959, 0, 0.1234], ["Tc", "4i", 0.3598, 0, 0.7329], ["O", "4i", 0.287, 0, 0.4934], ["O", "4i", 0.4795, 0, 0.2281], ["O", "8j", 0.1853, 0.3219, 0.1617], ["Cl", "4i", 0.0168, 0, 0.7681]]}}, "notes_on_the_results": {"notes": ["Through its 6 O and 2 Cl, Pb shares edges with 3 Pb and 1 Tc, and corners with 4 Tc. Through its 4 O, Tc shares an edge with 1 Pb, and corners with 4 Pb.", "The crystal lies 49 meV per atom above another structure of this formula, one built by analogy with a form of PbReO₄Cl, in space group Pmn2_1. That structure has a formation energy of −1.539 eV per atom and 16.5 Å³ per atom, and is listed with 14 atoms in its primitive cell. On its own mesh of k-points, that structure's gap is 2.9 eV in r²SCAN+rVV10.", "No moments survive from a start with parallel spins.", "The band gap is indirect, from a point near k = (0.45, 0.04, 0.12) to the zone-boundary point k = (1, 0, −0.5). The least direct gap lies at a point near k = (0.55, 0, 0.19). Here k is in the reciprocal axes of the conventional cell."], "on_the_method": {"known_error": "On compounds with a large volume per atom in our tests, it missed measured formation enthalpies by 0.06 eV per atom and volumes by 1.7% on average. Its competing phases and elements may have used any of our builds. Put on one zero, their energies agreed within 0.13 meV per atom in nine of ten, but about one magnetic run in fifty ended in another state."}}, "run_times": {"relaxation_and_ground_state": ["The learned potential PET-MAD, first guess at the structure, which DFT may not use (14 atoms): 12 s on 4 vCPUs (AMD EPYC).", "r²SCAN+rVV10 single point, 2 runs (14 atoms): 9 s (24 k-points) and 23 s (30 k-points, spin-polarised) on 4 vCPUs (Intel Xeon).", "r²SCAN+rVV10 relaxation, 2 runs (14 atoms): 10 s (144 k-points, 2 steps) and 17 s (30 k-points, 11 steps) on 16 vCPUs (Intel Xeon).", "r²SCAN+rVV10 single point with band energies, 2 runs (14 atoms, 30 k-points): 12 s (bands at 78 k-points) and 13 s (bands at 40 k-points) on 16 vCPUs (Intel Xeon).", "r²SCAN+rVV10 single point with band energies (14 atoms, 30 k-points, bands at 15 k-points): 14 s on 4 vCPUs (Intel Xeon).", "r²SCAN+rVV10+SOC single point with band energies (14 atoms, 24 k-points, bands at 14 k-points): 15 s on 16 vCPUs (Intel Xeon).", "Together these used 22 vCPU-minutes."]}}